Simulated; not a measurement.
{"formula": "BaZnP", "space_group": "C2/m", "property": "electric field gradients and quadrupole couplings", "method": {"name": "r²SCAN+rVV10", "program": "dft", "known_error": "In our tests on 74 crystals, 83 quadrupole couplings of various elements lay typically 10% from the measured ones, and within 25% four times in five, though small ones can be far off."}, "notes": ["The gradients are for atoms at rest. Vzz is the tensor's principal value of largest size. A coupling is the size of eQVzz/h, for the isotope's tabulated quadrupole moment Q (Stone, IAEA, INDC(NDS)-0833, 2021)."], "caution": "Some of these results are doubtful; see the notes after them.", "structure": {"cell": {"a": 11.741, "b": 4.158, "c": 6.696, "beta": 91.39}, "sites": [["Ba", "4i", 0.1392, 0, 0.2686], ["Zn", "4i", 0.4192, 0, 0.1256], ["P", "4i", 0.1537, 0, 0.7562]], "relaxed_in": "r²SCAN+rVV10", "starting_structure": "a calculated one from the Alexandria database"}, "values": {"sites": {"Ba": {"Vzz_1e21_V_per_m2": 11.9, "asymmetry": 0.17, "isotope": "137Ba", "quadrupole_coupling_size_MHz": 67.7, "highest_NQR_line_MHz": 34.0}, "Zn": {"Vzz_1e21_V_per_m2": 14.7, "asymmetry": 0.01, "Vzz_axis": "at 90° to its shortest bond (to P)", "isotope": "67Zn", "quadrupole_coupling_size_MHz": 43.3, "highest_NQR_line_MHz": 13.0}, "P": {"Vzz_1e21_V_per_m2": 2.76, "asymmetry": 0.09}}}, "ground_state": {"method": "r²SCAN+rVV10", "program": "dft", "energy_above_hull_meV_per_atom": 96, "magnetic_order": "none"}, "notes_on_the_results": {"notes": ["At Ba and P, a coarser mesh of k-points may change the gradient by up to a quarter, or by 0.04 × 10²¹ V/m² where it is small.", "The remaining notes are on the crystal's structure and ground state.", "The ground state's bands, in r²SCAN+rVV10, touch or overlap only slightly, and that functional can close a real gap."]}, "run_times": {"this_property": ["r²SCAN+rVV10 single point with electric field gradients, 2 runs (6 atoms): 13 s (1,120 k-points) and 21 s (2,560 k-points) on 16 vCPUs (AMD EPYC)."]}}